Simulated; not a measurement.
{"formula": "Zn3ScGaO6", "space_group": "R3m", "property": "lattice thermal conductivity", "of": {"temperature_K": 300}, "method": {"name": "the phonons' Boltzmann equation with three-phonon, four-phonon and isotope scattering, and wave-like tunnelling between branches, on forces from r²SCAN", "program": "The DFT code, phono3py 4.13 and FourPhonon 1.3, with our own scripts for the force constants", "known_error": "In our test of r²SCAN near 300 K on 44 crystals that are bonded in three dimensions, it lay typically 13% above single crystals' measured values and 50% above polycrystals', and one in ten was off by a factor of 2."}, "notes": ["The conductivity is a mean over directions, for the perfect lattice as it is at 0 K, whether or not that survives to this temperature.", "The force constants were fitted to the forces in 128 randomly displaced supercells, with Born charges found by perturbation theory with r²SCAN.", "The strongest bonds set the cubic forces' share, which says little of a loosely held atom.", "The carriers' medians are weighted by the heat that each mode carries, and that of the free path needn't be the product of the other two. These medians follow whichever modes still carry the heat, so more scattering can raise them.", "The carriers' speed along a direction is only its part that way, and the figures that name no direction are of the mean.", "Branches are counted from the lowest at each wavevector.", "The phonons' mesh has 867 wavevectors, and a listed mode's share of the heat is that of all its equivalent wavevectors together. The modes nearest Γ also stand for the longer waves that the mesh misses, so their shares, and those of the lowest frequencies, depend on the mesh.", "Tunnelling between branches is in the conductivity, and is left out of the shares of the heat and of the medians.", "The grains' walls are taken to scatter every phonon. The values by axis within one grain include tunnelling.", "The crystal is taken as perfectly ordered, and any mixing of its elements on one kind of site, as in a solid solution, would usually lower the conductivity, and greatly if their masses differ widely.", "An element's sites are numbered in the order in which the structure lists them.", "Wavevectors q are in the reciprocal axes of the conventional cell.", "The remaining notes are on the crystal's structure and ground state.", "The gap of an oxide of Zn, Cd, In or tetravalent Sn in r²SCAN is often half the real one."], "values": {"conductivity_W_per_m_K": 20, "conductivity_by_axis_W_per_m_K": {"a": 24, "b": 24, "c": 11}, "isotopically_pure_conductivity_W_per_m_K": 20, "conductivity_in_100_nm_grains_W_per_m_K": 11, "conductivity_by_axis_within_one_100_nm_grain_W_per_m_K": {"a": 14, "b": 14, "c": 4.0}, "frequency_below_which_heat_is_carried_in_100_nm_grains_cm-1": {"50%": 107, "90%": 241}, "percent_of_heat_by_the_lowest_three_branches_in_100_nm_grains": 41, "lattice_thermal_diffusivity_mm2_per_s": 7.0, "isochoric_heat_capacity_MJ_per_m3_K": 2.81, "heat_carriers": {"median_free_path_nm": 81, "median_speed_km_per_s": 2.9, "median_lifetime_ps": 28, "percent_of_heat_capacity_that_carries_half_the_heat": 1.6}, "heat_carriers_along_the_best_direction": {"median_speed_km_per_s": 2.2, "median_lifetime_ps": 22, "percent_of_heat_capacity_that_carries_half_the_heat": 1.4}, "heat_carriers_along_the_worst_direction": {"median_speed_km_per_s": 2.5, "median_lifetime_ps": 58, "percent_of_heat_capacity_that_carries_half_the_heat": 0.13}, "frequency_below_which_heat_is_carried_cm-1": {"50%": 74, "90%": 198}, "percent_of_heat_by_frequency_cm-1": {"0 to 50": 28, "50 to 100": 37, "100 to 150": 18, "150 to 200": 7, "200 to 250": 5, "250 to 300": 2, "over 300": 3}, "percent_of_heat_by_branch": {"1": 25, "2": 20, "3": 11, "4": 6, "5": 11, "6": 3, "7 to 33": 25}, "modes_that_carry_the_most_heat": [{"branch": 3, "at": "q = (1/17, 0, 0)", "equivalent_wavevectors": 6, "frequency_cm-1": 47, "speed_km_per_s": 6.3, "lifetime_ps": 76, "percent_of_heat": 5.7}, {"branch": 2, "at": "q = (1/17, 0, 0)", "equivalent_wavevectors": 6, "frequency_cm-1": 22, "speed_km_per_s": 3.0, "lifetime_ps": 200, "percent_of_heat": 3.4}, {"branch": 5, "at": "q = (0, 0, 1)", "equivalent_wavevectors": 2, "frequency_cm-1": 58, "speed_km_per_s": 7.0, "lifetime_ps": 69, "percent_of_heat": 3.1}, {"branch": 1, "at": "q = (1/17, 0, 0)", "equivalent_wavevectors": 6, "frequency_cm-1": 18, "speed_km_per_s": 3.0, "lifetime_ps": 150, "percent_of_heat": 2.6}, {"branch": 5, "at": "q = (0, 1/17, 1)", "equivalent_wavevectors": 6, "frequency_cm-1": 72, "speed_km_per_s": 5.5, "lifetime_ps": 38, "percent_of_heat": 2.3}, {"branch": 5, "at": "q = (1/17, 0, 1)", "equivalent_wavevectors": 6, "frequency_cm-1": 72, "speed_km_per_s": 5.3, "lifetime_ps": 35, "percent_of_heat": 1.9}, {"branch": 2, "at": "q = (0, 1/17, 1)", "equivalent_wavevectors": 6, "frequency_cm-1": 38, "speed_km_per_s": 3.3, "lifetime_ps": 86, "percent_of_heat": 1.9}, {"branch": 2, "at": "q = (1/17, 0, 1)", "equivalent_wavevectors": 6, "frequency_cm-1": 37, "speed_km_per_s": 3.2, "lifetime_ps": 76, "percent_of_heat": 1.6}], "heat_capacity_weighted_anharmonic_linewidth_percent_of_frequency": 1.4, "cubic_forces_at_classical_thermal_displacements_percent_of_harmonic": 19, "four_phonon_percent_of_heat_carrying_phonons_scattering": 7, "tunnelling_percent_of_conductivity": 1}, "structure": {"cell": {"a": 3.256, "c": 41.267}, "sites": [["Zn", "3a", 0, 0, 0], ["Zn", "3a", 0, 0, 0.1263], ["Zn", "3a", 0, 0, 0.5225], ["Sc", "3a", 0, 0, 0.2613], ["Ga", "3a", 0, 0, 0.3965], ["O", "3a", 0, 0, 0.0633], ["O", "3a", 0, 0, 0.174], ["O", "3a", 0, 0, 0.3487], ["O", "3a", 0, 0, 0.4445], ["O", "3a", 0, 0, 0.57], ["O", "3a", 0, 0, 0.9527]], "relaxed_in": "r²SCAN", "starting_structure": "a calculated one, made by putting other elements into a structure from the Materials Project or the Crystallography Open Database and relaxing it with the learned potential PET-OMat"}, "ground_state": {"method": "r²SCAN", "program": "dft", "energy_above_hull_meV_per_atom": 24, "magnetic_order": "none"}, "notes_on_the_results": {"notes": ["The conductivity would be 8% higher without four-phonon scattering, and 1% lower in the relaxation-time approximation.", "Our own correction for the longest sound waves, which phono3py's mesh samples poorly, gives 12% of the conductivity.", "By the fitted force constants, the lowest optical mode at Γ is 61 cm⁻¹, moving the atoms mostly perpendicular to c, with 48% of its kinetic energy on Zn (29% on Zn3 and 12% on Zn1), 22% on O, 17% on Sc and 13% on Ga; and the lowest mode of the waves that double the cell, at q = (0, 0, 3/2), is 31 cm⁻¹, moving the atoms mostly perpendicular to c, with 53% of its kinetic energy on Zn (24% on Zn2 and 23% on Zn1), 26% on Ga and 19% on O. Under 40 cm⁻¹ the fit can be off by tens of cm⁻¹, and can hide a weak instability. A mode can be low because its atoms are heavy, so these shares needn't show which atom is held most loosely.", "A separate calculation of its harmonic spectrum, by frozen waves, found no imaginary mode at its own wavevectors."]}, "run_times": {"this_property": ["Drawing of randomly displaced supercells: 2 s on 4 vCPUs (AMD EPYC).", "r²SCAN single point, 132 runs: from 5 s (44 atoms, 4 k-points) to 54 s (55 atoms, 4 k-points) on 4 vCPUs, summing to 34 min.", "r²SCAN DFPT permittivity and Born charges with their ground state (11 atoms, 128 k-points, further k-points of its own for the field's response): 39 s on 4 vCPUs (Intel Xeon 6975P-C).", "phono3py and FourPhonon, phonon Boltzmann transport with three-phonon scattering and randomly sampled four-phonon processes, after a fit of force constants to given forces (11 atoms, 867 three-phonon q-points): 4.0 min on 16 vCPUs (AMD EPYC).", "Together these used 3.4 vCPU-hours."]}}